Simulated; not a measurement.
{"formula": "Ti4Ir2O", "space_group": "Fd-3m", "property": "Mössbauer parameters", "of": {"nucleus": "193Ir"}, "method": {"name": "r²SCAN", "program": "dft", "known_error": "These runs use the DFT code's usual PAW data, as the ground state did."}, "notes": ["The hyperfine field rests on the calculated magnetic order, leaves out its orbital and dipolar parts, which can be as large, and isn't given as a value. It has hardly been tested at this nucleus, and may be several times off.", "Spin–orbit coupling is left out, which can move the gradients at and beside Ir. In our tests it moved some heavy elements' by next to nothing, and Bi's in Bi₂Se₃ by over half.", "The gradients are those of the magnetic state, whose order, uneven filling of the orbitals or slight distortion can give a site a gradient or an asymmetry that the structure's symmetry forbids."], "caution": "The crystal's structure or ground state is in some doubt; see the notes after the results.", "values": {"sites": {"Ir": {"isomer_shift_mm_per_s": 2.01, "quadrupole_splitting_mm_per_s": 1.02, "Vzz_1e21_V_per_m2": 6.62, "asymmetry": 0, "Vzz_axis": "along ⟨111⟩", "contact_hyperfine_field_T": null}}}, "structure": {"origin_choice": 2, "cell": {"a": 11.614}, "sites": [["Ti", "16c", 0, 0, 0], ["Ti", "48f", 0.442, 0.125, 0.125], ["Ir", "32e", 0.2161, 0.2161, 0.2161], ["O", "16d", 0.5, 0.5, 0.5]], "relaxed_in": "r²SCAN", "starting_structure": "a guess, made by putting other elements into another crystal's structure, and relaxing or resizing it with learned potentials"}, "ground_state": {"method": "r²SCAN", "program": "dft", "energy_above_hull_meV_per_atom": 0, "magnetic_order": "ferromagnetic", "kind_of_order_is_decided_in_this_method": false}, "notes_on_the_results": {"notes": ["The parameters are for atoms at rest. Velocities are for the γ ray of 73 keV. The splitting has the sign of eQVzz, for the ground level's tabulated quadrupole moment Q of +751 mb (Stone, IAEA, INDC(NDS)-0833, 2021).", "At Ir the calculation gives a contact hyperfine field of −13.6 T, counted as positive along the crystal's net spin moment.", "By Löwdin's projections in the DFT code, Ir's d orbitals hold 7.99 electrons, and dxy + dx²−y² − (dxz + dyz)/2 − dz² is +0.07, with z along the axis of Vzz. These counts move charge from anions to cations, so they compare only between sites with like neighbours, and to about 0.03 electron. A positive imbalance makes Vzz more positive, but uneven p orbitals, which aren't counted, often outweigh it.", "The isomer shift is against Ir metal, from the density at the nucleus by a straight line that is fitted to the measured shifts of 7 sites. So few sites make the known error itself unsure, and five of them are complex ions, which we calculated in salts of our own choice.", "The remaining notes are on the crystal's structure and ground state.", "The magnetic order is undecided, since the lowest states are too close to rank with confidence. DFT often gives a metal weak moments that the real one lacks, so this one's may not be real."]}, "run_times": {"this_property": ["r²SCAN single point with electric field gradients (28 atoms, 7×7×7 k-mesh, spin-polarised): 8.3 min on 4 vCPUs (Intel Xeon).", "r²SCAN single point with electric field gradients on a coarser k-mesh as a check (28 atoms, 5×5×5 k-mesh, spin-polarised): 98 s on 4 vCPUs (Intel Xeon).", "r²SCAN single point (28 atoms, 6×6×6 k-mesh, spin-polarised): 45 s on 16 vCPUs (AMD EPYC).", "Together these used 52 vCPU-minutes."]}}